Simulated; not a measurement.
{"formula": "CuPtO2", "space_group": "Pmna", "property": "Bader charges", "method": {"name": "r²SCAN+U (U = 3 eV on Cu), with Bader's analysis of the density", "program": "our DFT code", "known_error": "In our tests on over 100 crystals, our DFT code's and VASP's mean charges of an element differed by 0.01 e in the median, and by about 0.3 e at most, in perchlorates, where our DFT code's match a calculation with all the electrons."}, "notes": ["A Bader charge is not an oxidation state: in a salt it's usually smaller, and in an alloy it also counts how the atoms share the space.", "Our own script averages the atoms' charges, and gives any maximum of the density on a bond between two like atoms of a non-metal or metalloid to those atoms.", "The values leave out spin–orbit coupling.", "The remaining notes are on the crystal's structure and ground state.", "In our tests on ten oxides and oxychlorides of divalent Cu, the gap in r²SCAN with a U missed measured ones by 0.4 eV on average, and was from 1.0 too narrow to 0.4 too wide.", "With spin–orbit coupling a gap in r²SCAN+U is usually too narrow, so it needn't be nearer the real one than the gap without.", "r²SCAN+U can choose the wrong magnetic order, or give one to a crystal that really has none.", "Where Cu is beyond divalent, the gap and the moments can be false: r²SCAN with a U gave both to LaCuO₃, whose films are paramagnetic metals (Wang et al., arXiv:2504.07369, 2025)."], "structure": {"cell": {"a": 5.246, "b": 4.231, "c": 4.26}, "sites": [["Cu", "2a", 0, 0, 0], ["Pt", "2c", 0.5, 0.5, 0], ["O", "4g", 0.25, 0.238, 0.25]], "relaxed_in": "r²SCAN+U (U = 3 eV on Cu)", "starting_structure": "a calculated one from the Materials Project"}, "values": {"mean_charges_e": {"Cu": 1.14, "Pt": 0.86, "O": -1.0}, "mean_basin_volumes_Å3": {"Cu": 10.0, "Pt": 17.6, "O": 9.8}}, "ground_state": {"method": "r²SCAN+U", "program": "our DFT code", "energy_above_hull_meV_per_atom": 0, "magnetic_order": "antiferromagnetic"}, "run_times": {"this_property": ["Our DFT code, r²SCAN+U single point with Bader charges (16 atoms, 180 k-points, spin-polarised): 15 s on 16 vCPUs (AMD EPYC)."]}}